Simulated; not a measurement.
{"formula": "HfGeO4", "space_group": "I4_1/a", "property": "point defect", "of": {"defect": "Al on Hf's site"}, "method": {"name": "DD-RSH-CAM supercell at one k-point, with the atoms relaxed from where r²SCAN left them after a search in PBEsol, and corrected for its size, with r²SCAN's changes of energy in a larger supercell of 192 atoms", "program": "VASP 6.6.1, with our DFT code for the band gap and the permittivities, and pydefect 0.10.1 for the correction", "known_error": "Four deep acceptors' levels were 0.4 to 1.2 eV deeper than measured; those tests had no larger supercell and no relaxation in the hybrid."}, "notes": ["Charges from +3 to −1 were calculated, in a supercell of 96 atoms whose images lie 9.7 Å apart. There, at one mean-value k-point, away from Γ, VASP relaxed 31 defect structures with PBEsol, and then, with r²SCAN, the best at each charge that the defect held. A relaxation stops, often at its first step in the second functional, once it is predicted to gain under 4 meV more in the first or 8 meV in the second, and that gain is counted. One that runs out of steps may have up to 50 meV left. The size correction (after Kumagai and Oba) uses a static permittivity of 13.9 to 17.3 by axis.", "This Al has no valence electron left to give once the defect's charge is −1, so at +3 the further holes are on the host's atoms. Only the nearest neighbours are listed, so longer bonds may be left out.", "The remaining notes are on the crystal's structure and ground state.", "The gap in r²SCAN is typically 20 to 30% too narrow, by our tests."], "caution": "Some of these results are doubtful; see the notes after them.", "structure": {"origin_choice": 2, "cell": {"a": 4.854, "c": 10.52}, "sites": [["Hf", "4a", 0, 0.25, 0.125], ["Ge", "4b", 0, 0.25, 0.625], ["O", "16f", 0.1725, 0.0183, 0.2933]], "relaxed_in": "r²SCAN", "starting_structure": "a measured one from the Crystallography Open Database"}, "values": {"host_band_gap_eV": 7.63, "stable_charges": null, "transition_levels": [{"charges": "+3/-1", "above_valence_band_eV": null, "below_conduction_band_eV": null}]}, "ground_state": {"method": "r²SCAN", "program": "our DFT code", "energy_above_hull_meV_per_atom": 0, "magnetic_order": "none"}, "notes_on_the_results": {"notes": ["VASP then relaxed the perfect cell and six of the defect's structures in DD-RSH-CAM, on the same lattice. The perfect cell's atoms moved by up to 0.02 Å, which gained 0.30 eV, and the defect's structures were given the same moves beforehand. The valence-band top is the perfect cell's highest level, moved by r²SCAN's step from its k-point to the true top. The gap of 7.63 eV is DD-RSH-CAM's by our DFT code on r²SCAN's structure, plus the 0.12 eV by which relaxing widened it at the cell's k-point. These values leave out spin–orbit coupling, which hardly changes the ground state's gap. DD-RSH-CAM's share of exact exchange falls from 100% at short range to 23% at long range, which is the inverse of the crystal's electronic permittivity, and is half way between at 0.3 Å. Where a band edge is made of d levels whose shell isn't full, DD-RSH-CAM's gap can be far too wide: by 1 to 3 eV in the monoxides from MnO to NiO (Liu et al., 2020, J. Phys.: Condens. Matter 32, 015502). In our tests it is 0.7 eV too wide in TiO₂, whose shell is empty, and in LiCoO₂, whose cobalt has no moment, it is 6.5 eV where HSE06 gives 4.2.", "The study in r²SCAN has these doubts. The closed shell at a charge of +1 came out unstable beside a stable open one, from whose structure it wasn't started. So a lower form or spin of it may have been missed, and its energy and levels aren't settled. By this method a hole also traps itself in the perfect crystal, by 0.50 eV, so no more than the rest of its depth binds it to the defect. The hybrid started only from its structures, so a level beside a charge of +1 isn't settled here either.", "With r²SCAN, VASP also relaxed the states that are stable or nearly so in a larger supercell, of 192 atoms whose images lie 13.7 Å apart, and corrected them likewise. That changed their energies by +0.21 eV at +3, +0.11 eV at +2, +0.04 eV at +1, −0.02 eV at 0 and +0.04 eV at −1. DD-RSH-CAM wasn't run in that cell, and its energies at those charges are given the same changes.", "As the Fermi level rises through the gap, the defect's charge seems to go from +3 to −1. (+3/−1) isn't settled, and came out 2.16 eV above the valence-band top and 5.46 eV below the conduction-band bottom. It takes more than one electron at once (negative U), and there the charge +2 lies 0.29 eV higher, +1 lies 0.01 eV higher and 0 lies 0.12 eV higher.", "Counting from the valence-band top, the study from r²SCAN's energies, in HSE06's gap of 6.2 eV, has (+3/+2) at 0.99 eV; (+2/0) at 0.99 eV; (0/−1) at 1.23 eV. That puts (+3/+2) 5.23 eV, (+2/0) 5.22 eV and (0/−1) 4.98 eV below HSE06's conduction-band bottom. That study's energy at a charge of 0 isn't plain r²SCAN's, whose self-interaction tends to spread a carrier. The trapped hole's energy is taken from its orbital, as calculated in the same structure without that carrier. Not all of that study's levels are settled.", "At a charge of −1, it has 6 O at 1.94 to 2.11 Å, where Hf had 8 O at 2.13 to 2.27 Å (of which 2 O are now 2.68 Å away), and lies 0.3 Å off the site. At a charge of +3, it has 6 O at 1.81 to 1.99 Å, where Hf had 8 O at 2.13 to 2.27 Å (of which 2 O are now 2.74 to 2.81 Å away), and lies 0.6 Å off the site, and one O atom has moved 1.3 Å off its site, and two O have formed a bond of 1.40 Å.", "At a charge of +1 it can rearrange, but the best such structure that was found misses being stable by 0.01 eV where it comes nearest: it has 6 O at 1.86 to 2.02 Å, where Hf had 8 O at 2.13 to 2.27 Å (of which 2 O are now 2.80 to 2.93 Å away), and lies 0.5 Å off the site, and one O atom has moved 1.5 Å off its site, and two O have formed a bond of 1.43 Å.", "The defect's own relaxation in DD-RSH-CAM gained 0.41 eV at +3, 0.21 eV at +2, 0.21 eV at +1, 0.23 eV at 0 and 0.04 eV at −1. With self-interaction taken out, the study in r²SCAN traps a hole 1.23 eV from the valence-band top, at a charge of 0. Methods can differ by half an eV or more on such a carrier, even on one structure.", "The following capture's numbers are only for information, and aren't settled, since one of its two states isn't counted as stable. At a charge of 0 the defect can capture an electron from the conduction-band bottom, which frees 5.58 eV. The atoms then move, by 6.5 amu^½ Å in mass-weighted distance, and give 1.50 eV to phonons, so the emission peaks at 4.08 eV. Of that relaxation, 0.35 eV is the correction for the cell's size, mostly for the ions' polarisation beyond it. The motion and its forces are only those within the cell. By the forces that set off that motion, the phonons' mean energy is 57 meV, and so the Huang–Rhys factor is 26. That makes the band 0.69 eV wide at half its height in the cold, and 0.77 eV at 300 K. The two states' parabolas cross 2.8 eV up, which is the classical barrier to capture without light. Any error in DD-RSH-CAM's gap passes into these energies. This capture is at the level (0/−1), 2.05 eV above the valence-band top and 5.58 eV below the conduction-band bottom. That isn't among the levels above, since the state at a charge of 0 misses being stable by 0.12 eV where it comes nearest. In that state, with one unpaired electron and 81% of the atoms' spin on one O, it has 5 O at 1.82 to 2.01 Å, where Hf had 8 O at 2.13 to 2.27 Å (of which 3 O are now 2.58 to 2.90 Å away), and lies 0.6 Å off the site."]}, "run_times": {"this_property": ["Our DFT code, r²SCAN DFPT permittivity and Born charges with their ground state (12 atoms, 75 k-points, further k-points of its own for the field's response): 9 s on 16 vCPUs (AMD EPYC).", "Our DFT code, RPA@r²SCAN dielectric matrix at one q-point with its ground state (12 atoms, 9 k-points, 1,113 empty bands, 150 eV screening cutoff): 14 s on 16 vCPUs (AMD EPYC).", "Our DFT code, DD-RSH-CAM single point (12 atoms, 4×4×4 k-mesh): 21 s on 16 vCPUs (AMD EPYC).", "Our DFT code, DD-RSH-CAM's screened stand-in single point with band energies (12 atoms, 4×4×4 k-mesh, bands at 2 k-points): 41 s on 16 vCPUs (AMD EPYC).", "Our DFT code, r²SCAN single point (12 atoms, 75 k-points): 5 s on 4 vCPUs (Intel Xeon 6975P-C).", "Our DFT code, HSE06 single point with band energies (12 atoms, 4×4×4 k-mesh, bands at 2 k-points): 31 s on 16 vCPUs (AMD EPYC).", "Our DFT code, r²SCAN single point with band energies (12 atoms, 147 k-points, bands at 4 k-points): 5 s on 4 vCPUs (Intel Xeon 6975P-C).", "Our DFT code, r²SCAN DFPT Γ-point phonons, permittivity and Born charges with their ground state (12 atoms, 75 k-points, further k-points of its own for the field's response): 48 s on 4 vCPUs (Intel Xeon 6975P-C).", "pydefect, finite-size charge corrections, 54 runs: 2 to 5 s each on 4 vCPUs, summing to 2.5 min.", "Its runs, timed or not, include those on the perfect crystal, and the semilocal search for the defect's structures."]}}